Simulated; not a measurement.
{"formula": "BaScBi2", "space_group": "C2/m", "property": "plasma frequency and Fermi velocity", "method": {"name": "r²SCAN+rVV10", "program": "The DFT code and BoltzTraP2 26.3.1", "known_error": "In our tests on 28 metals, its plasma frequencies missed the measured ones by 13% in the median and were mostly too high, most of all in the magnets Fe and FeSn, at 1.7 and 2.6 times the measured."}, "notes": ["BoltzTraP2 interpolated the bands from 558 irreducible k-points. The sums over the Fermi surface are at 300 K, without spin–orbit coupling. The plasma frequency is Drude's, unscreened. All electrons are taken to have one mean free path λ, which isn't calculated. Correlations that make electrons heavier are left out."], "caution": "Some of these results are doubtful; see the notes after them.", "values": {"plasma_frequency_eV": 2.8, "rms_fermi_velocity_1e5_m_per_s": 6.41, "resistivity_times_mean_free_path_1e-16_ohm_m2": 49.9, "lowest_plasma_frequency_eV": 0.74, "highest_plasma_frequency_eV": 4.64, "resistivity_times_mean_free_path_along_best_axis_1e-16_ohm_m2": 21.2, "resistivity_times_mean_free_path_along_worst_axis_1e-16_ohm_m2": 273}, "structure": {"cell": {"a": 16.99, "b": 5.126, "c": 6.736, "beta": 103.26}, "sites": [["Ba", "4i", 0.1253, 0, 0.0885], ["Sc", "4i", 0.3481, 0, 0.4399], ["Bi", "4i", 0.2272, 0, 0.7029], ["Bi", "4i", 0.4959, 0, 0.2484]], "relaxed_in": "r²SCAN+rVV10", "starting_structure": "a calculated one from the Alexandria database"}, "ground_state": {"method": "r²SCAN+rVV10", "program": "dft", "energy_above_hull_meV_per_atom": 91, "magnetic_order": "none"}, "notes_on_the_results": {"notes": ["The plasma frequency is 4.64 eV along c, 1.19 along b and 0.74 normal to the bc plane, with a root mean square of 2.80. On their own k-mesh, these sums have 0.26 states per eV and atom at the Fermi level.", "The resistivity times λ is 21.2 × 10⁻¹⁶ Ω m² along c, 107 along b and 273 normal to the bc plane, with a harmonic mean of 49.9.", "Its free electrons move almost only along one direction. Such a metal often opens a gap by a Peierls distortion, which needs a larger cell or less symmetry than the relaxation allows."]}, "run_times": {"this_property": ["r²SCAN+rVV10 single point with band energies, 5 runs (8 atoms, 196 k-points): from 8 s (bands at 80 k-points) to 23 s (bands at 320 k-points) on 16 vCPUs (AMD EPYC), summing to 89 s.", "BoltzTraP2, band interpolation and Boltzmann transport, 3 runs (8 atoms, 3 bands): from 2 s (80 irreducible k-points) to 3 s (558 irreducible k-points) on 4 vCPUs (AMD EPYC), summing to 8 s.", "Together these used 24 vCPU-minutes."]}}